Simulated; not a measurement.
{"defect": "a vacancy of O", "place": "1.0 Å into the β-Ga₂O₃ from interface 1, β-Ga₂O₃(-201) under amorphous SiO₂", "stack": "amorphous SiO₂ on β-Ga₂O₃(-201)", "series": ["the O vacancy in a stack of amorphous SiO₂ on β-Ga₂O₃(-201), by its depth at interface 1, β-Ga₂O₃(-201) under amorphous SiO₂"], "model": "The clean cell has 249 atoms and is 10.6 × 10.6 Å in the plane. It repeats 14 Å of β-Ga₂O₃ and 13 Å of amorphous SiO₂, with no vacuum. The periodic stack has 14 Å of β-Ga₂O₃(-201), at its own lattice, and 13 Å of amorphous SiO₂, with two abrupt interfaces and no hydrogen. The glass was melted and quenched between the crystal's faces, with springs to keep the crystal whole, on the learned potential NEP89, and then annealed on the learned potential PET-MAD, while a restraint kept the layers from polarising along the normal. This one was chosen from 8 that r²SCAN relaxed, by their energies, gaps, built-in fields and odd coordinations. r²SCAN aged it by keeping whichever of 210 local disturbances lowered it, and relaxed its atoms and its period. In r²SCAN its highest filled orbital is a tail state, mostly on one O atom. It is one model of many possible local structures. In HSE06 the clean stack has filled states on O up to 0.4 eV over the crystal's valence edge, which can take a hole from a defect.", "method": "Plane-wave PAW DFT in our DFT code, with waves that fade out about a cutoff of 510 eV and end at 561, the one k-point (¼, ¼, ¼) and 0.01 eV of Gaussian smearing. The meta-GGA r²SCAN and the screened hybrid HSE06 each relaxed all the atoms, at a fixed lattice. The learned potential PET-MAD, which knows no charge, relaxed 46 starts near this site and proposed 16 forms. Rough neutral single points, and then the relaxed states' orbitals, suggested which charges could be stable with the Fermi level between about -0.9 and 5.8 eV on HSE06's scale below. No charge past ±4 was tried, nor past ±2 in a cell that differs from the clean one only by an O atom or an added H. r²SCAN relaxed the likeliest forms, and some that were built by rule, with the charge +2, +1 or 0. In each charge that it held, it also relaxed any new form among the lowest two that another learned potential found from those forms and 32 or more distortions. That search had two rounds, whose starts and forms are counted together, repeats included. The second had more and other distortions, and handed up to twice as many forms to r²SCAN. HSE06 relaxed the lowest of them and further starts, with the charge +2, +1 or 0. Each charge's lowest state was then solved again, in every functional, with a free spin and a search for lower electronic states. A charge counts only if it stays at the defect. Its periodic images are removed by this study's own solution of Komsa and Pasquarello's model, with a Gaussian charge and a fitted dipole between layers of calculated permittivity, lined up at the far atoms. As a check, HSE06 relaxed each state again in a cell of twice the area, without that search. A layer's band edges are calculated apart, in the same functional on a k-mesh, and lined up by the potential at its inner atoms. They are the bulk material's, and lack a thin layer's confinement, though a monolayer's are those of the lone sheet. A crystal's have r²SCAN's shift from spin–orbit coupling, which nothing else has, and a glass's lie in the tails of its bands. No energy has vibrations or temperature.", "known_errors": "Against 10 measured levels of dangling bonds at Si and SiC under SiO₂, HSE06 was 0.58 eV off on average (28% of the gap). That failed our check, as it did no better between like cases than predicting no change. On Si its +1/0 levels were on average 0.31 eV too low (28%), and its 0/−1 levels 0.13 eV too high (12%). On SiC those of a C adatom over a second-layer C, which may not be the measured centre, were 2.01 eV too high (62%). Against 46 measured levels of main-group defects in bulk crystals, placed in the middle of such stacks' channels, HSE06 gave a value for 43, and was 0.13 eV off on average (7% of the gap). That missed our marks, but beat predicting no change between like cases. Against 24 measured levels of transition metals placed likewise, HSE06 was 0.18 eV off on average (13% of the gap). That passed our check. Against 9 measured levels in insulators, which are less surely assigned, HSE06 gave a value for 7, and was 0.54 eV off on average (8% of the insulator's calculated gap), mostly too low. That missed our marks, but beat predicting no change between like cases. Against 36 measured valence offsets at insulators, HSE06 was 0.73 eV off on average (36% of their size), mostly too low. That missed our marks, but beat predicting no change between like cases. HSE06's isotropic hyperfine couplings were a median of 22% from 9 measured ones. That missed our marks, but beat predicting no change between like cases. This stack's HSE06 barrier for holes from β-Ga₂O₃ into amorphous SiO₂, as a mean over its interfaces, is 0.39 eV (39%) under the median of 3 laboratories' measurements, which span 0.8 eV. A 4×4 k-mesh moved r²SCAN's formation energies of seven defects by up to 0.03 eV (about 1%) in a stack on Si that is 12 Å wide, and a Si vacancy's by 0.18 eV (about 5%) in one of 11 Å. The search for forms had one round unless the method says two, and it can miss a lower one, above all in a glass. After one round, a harder search put some charge over 0.1 eV lower in r²SCAN in 18 of 70 random defects, by 0.55 eV on average (19% of those formation energies) and up to 1.3. After two, a third round did so in 8 of 50 others, by 0.47 eV on average (23% of those formation energies) and up to 1.0. A state with fewer than two unpaired electrons had our DFT code's light search for lower electronic states, and its standard one lowered none of 180 such states. In 139 defects, VASP's r²SCAN levels on the same structures differed by 0.02 eV on average (0.8% of the first layer's HSE06 gap).", "conventions": "Edges, levels and orbitals count from each functional's own valence edge of β-Ga₂O₃, where that layer comes nearest to the defect. A formation energy has the Fermi level there, and exchanges atoms with O₂ molecules. Atoms keep their numbers in the clean stack. The near atoms' places count from the defect's centre, with z across the layers. Each is at its periodic image nearest that, so a bond may cross the cell's edge. An IAO charge is an atom's charge in our DFT code's intrinsic atomic orbitals. A distortion includes any shift of whole layers against each other, which so small a cell can exaggerate.", "the_site_in_the_clean_stack_in_HSE06": {"atoms": [{"atom": "O145", "bonds_angstrom": ["Ga 1.816", "Ga 1.843", "Ga 1.932"], "bond_angles_degrees": [100.6, 126.9, 128.3], "iao_charge": -0.77}], "distances_between_its_neighbours_angstrom": [2.81, 3.35, 3.4]}, "band_edges_eV": {"HSE06": {"β-Ga₂O₃": {"valence": 0.0, "conduction": 4.19}, "amorphous SiO₂": {"valence": -0.86, "conduction": 6.62}}, "HISS": {"β-Ga₂O₃": {"valence": 0.0, "conduction": 5.35}, "amorphous SiO₂": {"valence": -0.9, "conduction": 7.64}}, "TASK": {"β-Ga₂O₃": {"valence": 0.0, "conduction": 4.22}, "amorphous SiO₂": {"valence": -0.95, "conduction": 7.54}}, "r²SCAN": {"β-Ga₂O₃": {"valence": 0.0, "conduction": 3.02}, "amorphous SiO₂": {"valence": -0.86, "conduction": 5.5}}, "G₀W₀ from HSE06, in the bulk crystal, on HSE06's scale, with no like correction to the defect's levels": {"known_error": "G₀W₀'s edges aren't shown to be better than the hybrids'. It has no vertex terms or vibrations, its gap of Si is 1.41 eV, or 26% over the 1.12 measured at room temperature, and a start from r²SCAN made seven crystals' gaps 6 to 15% narrower.", "β-Ga₂O₃": {"valence": -1.09, "conduction": 4.38}}}, "lowest held charges as the Fermi level rises through the gap of β-Ga₂O₃": {"HSE06": ["+2", "0"], "HISS": ["+2", "0"], "TASK": ["+2", "0"], "r²SCAN": ["+2", "0"]}, "charge_transition_levels": [{"charges": "+2/+1", "eV": {"HSE06": 2.64, "HISS": 3.29, "TASK": 1.73, "r²SCAN": 1.68}, "against β-Ga₂O₃": {"in the gap": ["HSE06", "HISS", "TASK", "r²SCAN"]}, "in_HSE06": {"both_charges_can_be_the_lowest": false, "mass_weighted_distortion_angstrom_root_u": 12.1, "that without the shift of the whole β-Ga₂O₃ against the rest": 9.6, "note": "The two charges differ in their bonds, so the distortion and any relaxation energy include that rebonding, which may have a barrier.", "from the edges of β-Ga₂O₃, eV": {"over_valence": 2.64, "under_conduction": 1.56}, "from the edges of amorphous SiO₂, eV": {"over_valence": 3.49, "under_conduction": 3.98}, "at the fixed atoms of charge +2": {"vertical_level_eV": 4.39, "relaxation_energy_eV": 1.76}, "at the fixed atoms of charge +1": {"vertical_level_eV": 0.6, "relaxation_energy_eV": 2.03}, "eV in a cell of twice the area": 2.57}}, {"charges": "+2/0", "eV": {"HSE06": 2.45, "HISS": 3.13, "TASK": 1.63, "r²SCAN": 1.54}, "against β-Ga₂O₃": {"in the gap": ["HSE06", "HISS", "TASK", "r²SCAN"]}, "in_HSE06": {"both_charges_can_be_the_lowest": true, "mass_weighted_distortion_angstrom_root_u": 14.3, "that without the shift of the whole β-Ga₂O₃ against the rest": 12.4, "note": "The two charges differ in their bonds, so the distortion and any relaxation energy include that rebonding, which may have a barrier.", "from the edges of β-Ga₂O₃, eV": {"over_valence": 2.45, "under_conduction": 1.74}, "from the edges of amorphous SiO₂, eV": {"over_valence": 3.31, "under_conduction": 4.16}, "eV in a cell of twice the area": 2.42}}, {"charges": "+1/0", "eV": {"HSE06": 2.27, "HISS": 2.97, "TASK": 1.53, "r²SCAN": 1.4}, "against β-Ga₂O₃": {"in the gap": ["HSE06", "HISS", "TASK", "r²SCAN"]}, "in_HSE06": {"both_charges_can_be_the_lowest": false, "mass_weighted_distortion_angstrom_root_u": 4.0, "from the edges of β-Ga₂O₃, eV": {"over_valence": 2.27, "under_conduction": 1.93}, "from the edges of amorphous SiO₂, eV": {"over_valence": 3.12, "under_conduction": 4.35}, "at the fixed atoms of charge +1": {"vertical_level_eV": 3.78, "relaxation_energy_eV": 1.51}, "at the fixed atoms of charge 0": {"vertical_level_eV": 0.85, "relaxation_energy_eV": 1.42}, "eV in a cell of twice the area": 2.26}}], "U = E(q+1) + E(q−1) − 2E(q), in eV, by q": {"+1": {"HSE06": -0.37, "HISS": -0.32, "TASK": -0.2, "r²SCAN": -0.27}}, "charge_states": [{"charge": "+2", "formation_energy_eV": {"HSE06": -0.66, "HISS": -1.59, "r²SCAN": 1.33}, "in_HSE06": {"net_spin_moment_mu_B": 0, "atoms": [{"atom": "Ga57", "bonds_angstrom": {"O132": 1.809, "O144": 1.834, "O185": 1.859, "O245": 2.239}, "bond_angles_degrees": [83.0, 89.6, 105.5, 115.5, 130.0, 139.8], "iao_charge": 1.2, "iao_charge_in_the_clean_stack": 1.19}, {"atom": "Ga58", "bonds_angstrom": {"O203": 1.779, "O149": 1.85, "O138": 1.875, "O185": 1.913}, "bond_angles_degrees": [77.2, 93.9, 98.5, 107.2, 124.0, 161.2], "iao_charge": 1.19, "iao_charge_in_the_clean_stack": 1.16}, {"atom": "Ga48", "bonds_angstrom": {"O112": 1.894, "O121": 1.928, "O125": 1.929, "O110": 1.937, "O103": 1.937}, "iao_charge": 1.13, "iao_charge_in_the_clean_stack": 1.14}, {"atom": "Ga46", "bonds_angstrom": {"O108": 1.9, "O142": 1.911, "O113": 1.94, "O129": 2.007, "O102": 2.022}, "iao_charge": 1.13, "iao_charge_in_the_clean_stack": 1.12}, {"atom": "O124", "bonds_angstrom": {"Si165": 1.667, "Ga53": 2.1, "Ga47": 2.105}, "bond_angles_degrees": [93.5, 121.9, 131.0], "iao_charge": -0.82, "iao_charge_in_the_clean_stack": -0.82}], "distances_across_the_defect_angstrom": {"Ga57–Ga58": 3.45, "Ga58–Ga48": 4.0, "Ga57–Ga48": 4.34}, "new_bonds_angstrom": {"Ga57–O245": 2.24, "O138–Si152": 1.92}, "broken_bonds_angstrom": {"Ga46–O124": 2.55}, "largest_move_of_a_host_atom_angstrom": {"within 5 Å": 0.8, "beyond": 0.34}, "localised_orbitals": [{"eV": 4.01, "spin": "both", "filling": 0.0, "share_on_the_near_atoms": 0.47, "largest_shares": {"Ga57": 0.11, "Ga58": 0.08, "O185": 0.06, "O144": 0.04}}, {"eV": 5.39, "spin": "both", "filling": 0.0, "share_on_the_near_atoms": 0.39, "largest_shares": {"Ga57": 0.11, "Ga58": 0.07, "O185": 0.04, "Ga48": 0.03}}], "included_correction_for_periodic_images_eV": 0.27, "near_atoms_angstrom": {"Ga58": [-0.22, -1.89, 0.78], "Ga48": [-1.06, 1.27, -1.53], "O185": [1.5, -1.24, 1.29], "Ga57": [2.48, 0.25, 0.77], "O121": [-2.6, 0.71, -0.52], "O110": [-1.31, -0.45, -2.38], "O149": [-1.88, -2.0, -0.02], "O103": [0.69, 1.59, -2.3], "O125": [-0.6, 2.79, -0.43], "O144": [2.22, 1.95, 0.13], "O138": [0.95, -2.97, -0.22], "O91": [1.4, -1.2, -2.61], "O132": [3.15, -0.69, -0.62], "Ga49": [-2.86, -0.95, -1.39], "O203": [-0.83, -2.32, 2.39], "Ga47": [1.09, 3.11, -1.16], "Ga52": [2.56, -2.29, -1.69], "O112": [-2.21, 2.41, -2.51], "O245": [3.54, 1.34, 2.42], "Ga53": [0.21, -4.47, -1.31], "O129": [3.35, -3.45, -0.33], "O124": [1.51, 4.81, 0.01], "O102": [3.0, 3.57, -1.98], "O113": [2.03, -4.12, -2.4], "Si165": [1.48, 5.03, 1.66], "O142": [4.37, 4.37, 0.07], "Ga46": [3.26, -5.19, -1.34], "O108": [4.82, -4.71, -2.32]}}, "change of HSE06's formation energy in a cell of twice the area, eV": 0.08}, {"charge": "+1", "formation_energy_eV": {"HSE06": 1.97, "HISS": 1.7, "r²SCAN": 3.01}, "in_HSE06": {"net_spin_moment_mu_B": 1, "atoms": [{"atom": "Ga57", "bonds_angstrom": {"O132": 1.803, "O144": 1.852, "O185": 1.956}, "bond_angles_degrees": [85.6, 107.2, 152.3], "iao_charge": 0.96, "iao_charge_in_the_clean_stack": 1.19}, {"atom": "Ga58", "bonds_angstrom": {"O203": 1.795, "O138": 1.843, "O149": 1.909, "O185": 2.043}, "bond_angles_degrees": [81.1, 90.6, 91.2, 98.6, 132.2, 177.8], "iao_charge": 1.04, "iao_charge_in_the_clean_stack": 1.16}, {"atom": "Ga48", "bonds_angstrom": {"O112": 1.911, "O121": 1.914, "O125": 1.94, "O103": 1.948, "O110": 1.958}, "iao_charge": 1.1, "iao_charge_in_the_clean_stack": 1.14}], "distances_across_the_defect_angstrom": {"Ga57–Ga58": 2.77, "Ga57–Ga48": 3.58, "Ga58–Ga48": 3.82}, "largest_move_of_a_host_atom_angstrom": {"within 5 Å": 0.31, "beyond": 0.13}, "hirshfeld_spins": {"Ga57": 0.36, "Ga58": 0.2, "O185": 0.12}, "hyperfine_couplings_MHz": [{"atom": "Ga57", "isotope": "Ga-69", "isotropic": 1912.9, "principal_values": [1846.0, 1849.2, 2043.4]}, {"atom": "Ga58", "isotope": "Ga-69", "isotropic": 449.6, "principal_values": [412.0, 413.0, 523.8]}, {"atom": "O185", "isotope": "O-17", "isotropic": -135.4, "principal_values": [-175.9, -115.8, -114.6]}, {"atom": "O144", "isotope": "O-17", "isotropic": -57.4, "principal_values": [-73.8, -49.5, -49.0]}], "localised_orbitals": [{"eV": 1.2, "spin": "up", "filling": 1.0, "share_on_the_near_atoms": 0.91, "largest_shares": {"Ga57": 0.34, "Ga58": 0.17, "O185": 0.12, "O144": 0.06}}, {"eV": 3.23, "spin": "down", "filling": 0.0, "share_on_the_near_atoms": 0.87, "largest_shares": {"Ga57": 0.32, "Ga58": 0.18, "O185": 0.11, "O144": 0.05}}, {"eV": 5.61, "spin": "up", "filling": 0.0, "share_on_the_near_atoms": 0.42, "largest_shares": {"Ga57": 0.14, "Ga58": 0.08, "Ga1": 0.05, "O144": 0.04}}], "included_correction_for_periodic_images_eV": 0.07, "near_atoms_angstrom": {"Ga57": [1.74, 0.08, 0.33], "Ga58": [-0.22, -1.86, 0.62], "Ga48": [-1.13, 1.19, -1.5], "O185": [1.66, -1.58, 1.36], "O103": [0.63, 1.49, -2.28], "O144": [2.07, 1.9, 0.16], "O121": [-2.69, 0.65, -0.53], "O149": [-1.97, -2.06, -0.13], "O125": [-0.65, 2.75, -0.45], "O110": [-1.44, -0.49, -2.45], "O138": [0.71, -2.94, -0.55], "O132": [2.96, -0.77, -0.69], "O203": [-0.87, -2.14, 2.27], "O91": [1.31, -1.3, -2.74], "Ga47": [1.04, 3.05, -1.18], "Ga49": [-2.97, -1.02, -1.42], "Ga52": [2.33, -2.38, -1.6], "O112": [-2.26, 2.36, -2.49]}}, "change of HSE06's formation energy in a cell of twice the area, eV": 0.01}, {"charge": "0", "formation_energy_eV": {"HSE06": 4.24, "HISS": 4.66, "r²SCAN": 4.42}, "in_HSE06": {"net_spin_moment_mu_B": 0, "atoms": [{"atom": "Ga57", "bonds_angstrom": {"O132": 1.853, "O144": 1.905, "O185": 2.177, "Ga58": 2.437}, "bond_angles_degrees": [54.0, 79.6, 100.0, 105.8, 141.9, 152.7], "iao_charge": 0.76, "iao_charge_in_the_clean_stack": 1.19}, {"atom": "Ga58", "bonds_angstrom": {"O203": 1.835, "O138": 1.901, "O149": 1.975, "O185": 2.109, "Ga57": 2.437}, "iao_charge": 0.87, "iao_charge_in_the_clean_stack": 1.16}, {"atom": "Ga48", "bonds_angstrom": {"O121": 1.912, "O125": 1.937, "O112": 1.938, "O103": 1.964, "O110": 1.977}, "iao_charge": 1.09, "iao_charge_in_the_clean_stack": 1.14}], "distances_across_the_defect_angstrom": {"Ga57–Ga58": 2.44, "Ga57–Ga48": 3.27, "Ga58–Ga48": 3.57}, "largest_move_of_a_host_atom_angstrom": {"within 5 Å": 0.31, "beyond": 0.18}, "localised_orbitals": [{"eV": 1.51, "spin": "both", "filling": 1.0, "share_on_the_near_atoms": 0.9, "largest_shares": {"Ga57": 0.3, "Ga58": 0.18, "O185": 0.16}}, {"eV": 6.63, "spin": "both", "filling": 0.0, "share_on_the_near_atoms": 0.42, "largest_shares": {"Ga57": 0.15, "Ga48": 0.07, "O144": 0.03, "Ga58": 0.03}}], "included_correction_for_periodic_images_eV": 0.0, "near_atoms_angstrom": {"Ga57": [1.5, 0.11, 0.21], "Ga58": [-0.18, -1.63, 0.55], "Ga48": [-1.11, 1.18, -1.45], "O185": [1.74, -1.69, 1.41], "O144": [2.06, 1.92, 0.1], "O121": [-2.7, 0.66, -0.53], "O149": [-1.97, -2.03, -0.19], "O103": [0.62, 1.53, -2.32], "O125": [-0.65, 2.77, -0.44], "O110": [-1.47, -0.46, -2.5], "O138": [0.67, -2.9, -0.58], "O132": [2.9, -0.71, -0.69], "O203": [-0.89, -2.09, 2.18], "O91": [1.32, -1.3, -2.78], "Ga47": [1.05, 3.07, -1.17], "Ga49": [-2.97, -1.0, -1.43], "Ga52": [2.29, -2.34, -1.52], "O112": [-2.25, 2.36, -2.48]}}, "change of HSE06's formation energy in a cell of twice the area, eV": 0.01}], "to_add_to_HSE06's_formation_energies_eV": {"with O from β-Ga₂O₃ that is in equilibrium with the element Ga": -3.27}, "agreement_of_the_functionals": {"formation_energies_of_one_sign": "2 of 3"}, "run_times": ["r²SCAN relaxation in our DFT code (249 atoms): 51 s on 16 vCPUs (AMD EPYC).", "search of the defect's forms with the learned potential PET-MAD, 2 runs (248 atoms): 136 to 181 s each on 16 vCPUs (Intel Xeon).", "r²SCAN single point with a search for lower states in our DFT code (249 atoms): 101 s on 16 vCPUs (AMD EPYC).", "r²SCAN rough single points on the proposed forms in our DFT code, 3 runs (248 atoms): 67 to 135 s each on 16 vCPUs (AMD EPYC, AMD EPYC 9755, Intel Xeon).", "r²SCAN relaxation in our DFT code, 16 runs (248 to 249 atoms): 11 to 22 s each on one H100.", "relaxations with a learned potential, and not DFT, 6 runs (248 atoms): 4 to 18 s each on one shared H100.", "r²SCAN single point with a search for lower states in our DFT code, 3 runs (248 atoms): 11 to 14 s each on one H100.", "HSE06 relaxation in our DFT code (249 atoms): 293 s on 16 vCPUs (AMD EPYC).", "HSE06 single point with a search for lower states in our DFT code (249 atoms): 37 s on one H200.", "HSE06 relaxation in our DFT code, 7 runs (248 to 497 atoms): 17 to 64 s each on one H100.", "HSE06 single point with a search for lower states in our DFT code, 7 runs (248 atoms): 34 to 143 s each on one H100.", "HISS single point with a search for lower states in our DFT code, 4 runs (248 to 249 atoms): 49 to 61 s each on one H100.", "TASK single point with a search for lower states in our DFT code, 3 runs (248 atoms): 12 to 15 s each on one H100.", "TASK single point with a search for lower states in our DFT code (249 atoms): 143 s on 16 vCPUs (AMD EPYC).", "HSE06 relaxation in our DFT code (498 atoms): 26 s on one H200."]}